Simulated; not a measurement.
{"formula": "Sr2Ni3ZnAs4", "space_group": "P-4m2", "property": "Bader charges", "method": {"name": "r²SCAN, with Bader's analysis of the density", "program": "our DFT code", "known_error": "In our tests on over 100 crystals, our DFT code's and VASP's mean charges of an element differed by 0.01 e in the median, and by about 0.3 e at most, in perchlorates, where our DFT code's match a calculation with all the electrons."}, "notes": ["Sites are numbered by element in the order of the structure's list, and are given only where an element's atoms differ by 0.05 e or more.", "A Bader charge is not an oxidation state: in a salt it's usually smaller, and in an alloy it also counts how the atoms share the space.", "Our own script averages the atoms' charges, and gives any maximum of the density on a bond between two like atoms of a non-metal or metalloid to those atoms.", "Electrons between the atoms, as in an electride, count as an atom's unless the density has a maximum there."], "structure": {"cell": {"a": 4.246, "c": 9.9}, "sites": [["Sr", "2g", 0, 0.5, 0.2573], ["Ni", "1a", 0, 0, 0], ["Ni", "2g", 0, 0.5, 0.6126], ["Zn", "1b", 0.5, 0.5, 0], ["As", "1c", 0.5, 0.5, 0.5], ["As", "1d", 0, 0, 0.5], ["As", "2g", 0, 0.5, 0.8592]], "relaxed_in": "r²SCAN", "starting_structure": "a calculated one from the Alexandria database"}, "values": {"mean_charges_e": {"Sr": 1.38, "Ni": -0.1, "Zn": 0.43, "As": -0.72}, "charges_of_unlike_sites_e": {"Ni1": -0.05, "Ni2": -0.12, "As1": -0.48, "As2": -0.46, "As3": -0.98}, "mean_basin_volumes_Å3": {"Sr": 17.2, "Ni": 14.3, "Zn": 14.1, "As": 21.8}}, "ground_state": {"method": "r²SCAN", "program": "our DFT code", "energy_above_hull_meV_per_atom": 49, "magnetic_order": "none"}, "run_times": {"this_property": ["Our DFT code, r²SCAN single point with Bader charges (10 atoms, 486 k-points): 44 s on 4 vCPUs (AMD EPYC)."]}}